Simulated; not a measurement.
{"material": "amorphous Ge₂₇Te₇₃", "nominal_atomic_percent": {"Ge": 27.0, "Te": 73.0}, "how_its_cells_were_made": "A learned potential (a NEP) cooled 6 melts of about 100 atoms (starting temperature 1200 K) at 0.7 to 2.1 K/ps, under 0.3 GPa, and another, PET-MAD, annealed them. VASP, in r²SCAN+rVV10 without spin, then relaxed each glass's atoms and volume at 0 K. The melts were cooled under a load, which was chosen to bring six trial glasses near their measured densities. So fast a quench leaves more disorder than a real glass has, and the composition may really crystallise or unmix.", "cell": "Number 2 of 6. One cell's values scatter about the glass's.", "atoms_in_the_cell": {"Ge": 27, "Te": 73}, "structure": {"method": "A learned potential's quench, last relaxed in r²SCAN+rVV10 by our DFT code.", "cubic_cell_side_angstrom": 15.195, "positions_angstrom": {"Ge": [[14.86, 5.24, 14.65], [2.2, 12.32, 14.17], [4.95, 4.46, 5.23], [11.69, 5.78, 12.39], [14.11, 14.38, 13.35], [13.42, 12.86, 4.93], [0.38, 3.33, 4.79], [10.08, 5.24, 3.66], [7.76, 10.1, 11.62], [13.94, 14.95, 9.34], [14.06, 5.04, 8.25], [7.89, 7.84, 4.13], [4.58, 10.29, 5.89], [7.84, 6.63, 9.89], [8.66, 11.32, 2.77], [0.91, 0.08, 12.25], [3.31, 1.42, 5.7], [13.31, 0.81, 15.11], [1.72, 3.86, 11.81], [6.48, 1.34, 7.93], [6.77, 11.52, 6.19], [9.64, 11.46, 14.52], [14.78, 11.37, 7.95], [3.55, 11.23, 1.99], [14.55, 15.08, 5.7], [14.84, 7.14, 11.47], [4.49, 1.48, 12.59]], "Te": [[9.22, 11.18, 5.31], [2.33, 6.66, 1.81], [2.59, 3.92, 2.02], [5.74, 4.78, 13.82], [7.65, 5.93, 0.32], [1.55, 0.24, 4.17], [3.17, 9.97, 14.56], [7.51, 0.71, 10.28], [11.14, 6.68, 0.16], [11.22, 10.56, 12.69], [0.7, 13.73, 8.06], [1.34, 9.28, 11.15], [3.28, 12.32, 4.79], [7.16, 12.52, 8.55], [1.04, 5.69, 9.63], [5.12, 2.07, 3.96], [5.28, 14.54, 11.26], [12.61, 13.82, 11.28], [11.81, 5.38, 9.6], [0.98, 10.22, 1.82], [10.49, 7.76, 4.25], [12.96, 0.93, 3.43], [5.21, 6.63, 9.53], [14.29, 5.72, 4.26], [14.77, 12.12, 14.57], [10.92, 1.4, 11.93], [8.66, 13.9, 14.47], [11.74, 15.05, 7.92], [2.25, 1.49, 13.99], [13.41, 3.84, 13.07], [7.37, 5.36, 3.1], [2.35, 13.15, 11.68], [9.62, 3.89, 12.71], [8.59, 7.67, 12.11], [14.06, 10.53, 3.73], [14.26, 14.25, 1.63], [12.77, 8.11, 9.68], [4.34, 3.63, 11.11], [11.21, 14.1, 4.16], [5.84, 13.65, 4.76], [10.92, 10.96, 1.51], [1.7, 7.09, 4.48], [6.61, 3.89, 7.36], [12.4, 11.57, 7.01], [10.6, 0.7, 14.91], [8.83, 1.82, 4.37], [13.8, 7.44, 0.4], [13.46, 7.01, 6.63], [9.66, 11.53, 10.58], [3.24, 13.7, 0.88], [7.28, 13.53, 2.17], [3.22, 9.67, 8.05], [10.73, 2.18, 9.03], [14.13, 2.75, 7.04], [10.78, 3.48, 5.48], [11.29, 4.34, 1.56], [4.55, 8.12, 11.76], [0.99, 9.88, 6.32], [6.73, 7.73, 6.5], [6.41, 2.1, 14.25], [14.3, 10.74, 10.44], [6.74, 9.57, 2.5], [9.18, 7.63, 7.9], [2.51, 3.81, 6.5], [4.42, 8.28, 4.24], [7.16, 10.75, 14.09], [4.13, 0.18, 7.84], [5.55, 10.49, 10.28], [8.11, 4.06, 10.34], [8.3, 0.09, 6.43], [15.18, 3.3, 1.21], [0.25, 1.68, 10.26], [1.87, 6.01, 13.48]]}}, "density": {"method": "The volume that VASP's r²SCAN+rVV10 gave after the learned potential's quench.", "known_error": "It was about 4% under the measured density in 32 chalcogenide glasses and films.", "g_per_cm3": 5.34}, "thermal_conductivity": {"method": "Calculated by the harmonic theory of Allen and Feldman, in r²SCAN+rVV10 without spin, by our plane-wave PAW DFT code. That relaxed the cell's atoms again at its volume, to 0.003 eV/Å, and found its force constants by perturbation theory, at 300 eV and Γ. They were interpolated to 4×4×4 wavevectors. The long-ranged forces of the Born charges are left out in this cell, where the filled and empty levels at that k-point, which may be a defect's, lie within 0.5 eV, and the levels there are smeared by 0.05 eV. A mode's diffusivity sums its couplings to the others by the heat flux, and we gave that sum's delta function a Gaussian's standard deviation of 0.27 meV, which is four spacings of the lower half of the modes. The modes have Bose–Einstein statistics, and the structure is frozen at every temperature. Anharmonicity, the long free paths of sound waves, any electrons' heat and a film's interfaces are left out.", "known_error": "It usually reads low, and it failed its check on changes. For about 35 chalcogenide glasses and films at room temperature, it gave a median of about 0.75 of the measured value, and 0.6 to 1.15 for eight in ten. Most bulk selenides read about 0.7, as did Ge₂Sb₂Te₅, the best-measured film, while one laboratory's films and two Te-rich glasses mostly read high. It followed the changes among bulk Ge–Ga–Se glasses, but among like tellurides it did worse than assuming none. Other temperatures are unchecked, and many such glasses soften or crystallise below 600 K.", "cautions": ["Some of these results are doubtful; see the notes after them."], "at_300_k_w_per_m_k": 0.118, "along_x_y_and_z_at_300_k_w_per_m_k": [0.117, 0.105, 0.132], "by_temperature_w_per_m_k": {"100 K": 0.112, "150 K": 0.115, "200 K": 0.117, "250 K": 0.117, "300 K": 0.118, "400 K": 0.118, "500 K": 0.118, "600 K": 0.118}, "notes_on_the_results": {"cautions": ["In this cell, some interpolated modes away from Γ are imaginary, and are left out."]}}, "notes_on_the_results": {"remarks": ["1 of the 6 melts showed Bragg peaks at first, and ended amorphous only when cooled again, faster."]}, "run_times": ["r²SCAN+rVV10 relaxation, perturbation theory and Allen–Feldman sums in our DFT code (100 atoms): 3,449 s on 16 vCPUs (AMD EPYC)."]}